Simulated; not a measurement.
{"formula": "GeSi", "space_group": "F-43m", "property": "point defect", "of": {"defect": "interstitial O"}, "method": {"name": "r²SCAN supercell at one k-point, searched from several starting structures in PBEsol, corrected for its size, and set against HSE06's band edges, with the energies of the states that are stable or nearly so from a larger supercell of 128 atoms", "program": "VASP 6.6.1, with our DFT code for the band edges and the permittivity, and pydefect 0.10.1 for the correction", "known_error": "This sort of defect wasn't checked systematically, but donors' levels deeper than 0.1 eV were 0.4 eV from measured ones on average, and anion vacancies' 0.6 eV; formation energies were 0.5 eV off for Schottky and Frenkel pairs, nearly all in halides, and a like calculation of neutral oxygen vacancies was 0.8 eV off; those tests had no larger supercell."}, "notes": ["Charges from 0 to −2 were calculated, in a supercell of 54 atoms whose images lie 11.8 Å apart. There, at one mean-value k-point, away from Γ, VASP relaxed twelve defect structures with PBEsol, and then, with r²SCAN, the best at each charge that the defect held. A relaxation stops, often at its first step in the second functional, once it is predicted to gain under 4 meV more in the first or 8 meV in the second, and that gain is counted. One that runs out of steps may have up to 50 meV left. The size correction (after Kumagai and Oba) uses a static permittivity of 13.0.", "O₂ is taken as no richer than at 1000 K and 1 bar, and all else is at 0 K.", "Only its likeliest places were calculated, so a lower one may have been missed. Only the nearest neighbours are listed, so longer bonds may be left out."], "caution": "Some of these results are doubtful; see the notes after them.", "values": {"host_band_gap_eV": 1.1, "stable_charges": [0], "further_charges_may_be_stable": true, "transition_levels": [], "formation_energy_with_fermi_level_at_valence_band_top_eV": {"0": 2.3, "-2": 5.25}, "formation_energy_with_fermi_level_in_mid_gap_eV": 2.3, "growth_for_these_energies": {"favours_the_defect": "most", "chemical_potentials_from_elements_at_0_K_eV": {"O": -4.53}, "in_equilibrium_with": ["the phases into which the crystal would decompose, in its place", "elemental Si", "solid SiO₂ from the Materials Project"]}}, "structure": {"cell": {"a": 5.545}, "sites": [["Ge", "4a", 0, 0, 0], ["Si", "4c", 0.25, 0.25, 0.25]], "relaxed_in": "r²SCAN", "starting_structure": "a calculated one from the Materials Project"}, "ground_state": {"method": "r²SCAN", "program": "our DFT code", "energy_above_hull_meV_per_atom": 13, "magnetic_order": "none"}, "notes_on_the_results": {"notes": ["Aligned by the mean electrostatic potential, HSE06's valence-band top lies 0.20 eV below r²SCAN's, and its conduction-band bottom 0.13 eV above r²SCAN's, whose gap is 0.78 eV with the supercell's settings. Unless it is said below, a deep level stays put while those edges move, so its depth changes by that edge's shift.", "With r²SCAN, VASP also relaxed the states that are stable or nearly so in a larger supercell, of 128 atoms whose images lie 15.7 Å apart, and corrected them likewise. That changed their energies by +0.19 eV at 0. The results include those changes, while the structures and any other state's energy are the first cell's. Counting from the valence-band top, the first cell alone gave no level in the gap. A still larger cell might move the formation energy by up to as much again, either way.", "The defect is neutral at every Fermi level, with no level in the gap. No negative state was found to be stable in the gap (though the crossing (0/−2) lies only 0.37 eV inside the conduction band).", "At a charge of 0, it has 1 Si at 1.62 Å and 1 Ge at 1.82 Å.", "At a charge of −2 it or the atoms near it can rearrange, but the best such structure that was found misses being stable by 0.75 eV where it comes nearest: it has 3 Si at 1.83 to 2.04 Å.", "These energies put the crystal 13 meV per atom above its competing phases of other formulas, which is within the functional's error, so it is taken as level with them, which narrows the chemical potentials' range or fixes them. From its element at 0 K, whatever else that would form, it costs 4.53 eV less.", "No run was made at a positive charge, since the search stops where PBEsol shows no level of the defect's own for more holes, so such a state isn't ruled out.", "Another form of this crystal is 5 meV per atom lower, so this one may be unstable to a distortion that this supercell can't hold.", "The functionals r²SCAN, HSE06 and DD-RSH-CAM agree that this defect stays neutral, with no donor or acceptor level. Further charges may be stable in each. These results aren't independent: each hybrid starts from r²SCAN's structures and spins and tries no other charge, and r²SCAN takes HSE06's band edges.", "Across a series of dopants between the atoms in this crystal, r²SCAN and HSE06 agree on the trend of the levels that both give as values. Among 7 dopants, 25 pairs of those levels have the same charges and lie at least 5% of the gap apart in some functional, and both put 25 of these pairs in the same order. That leaves out any level that one of them doesn't settle, on which they may agree less. On whether a dopant can turn positive, negative, both or neither anywhere in the gap, they agree for 14 of the 14 whose stable charges both give. DD-RSH-CAM has too few of those levels to be compared.", "The remaining notes are on the crystal's structure and ground state.", "At its size, the gap in r²SCAN is typically 20 to 40% too narrow, by our tests, and can be under half the real one."]}, "run_times": {"this_property": ["Our DFT code, r²SCAN single point (2 atoms, 6×6×6 k-mesh): 2 s on 4 vCPUs (AMD EPYC 9R05).", "Our DFT code, HSE06 single point with band energies (2 atoms, 7×7×7 k-mesh, bands at 3 k-points): 6 s on 16 vCPUs (AMD EPYC).", "Our DFT code, r²SCAN single point with band energies (2 atoms, 432 k-points, bands at 4 k-points): 3 s on 4 vCPUs (Intel Xeon 6975P-C).", "Our DFT code, r²SCAN DFPT Γ-point phonons, permittivity and Born charges with their ground state (2 atoms, 7×7×7 k-mesh, 10×10×10 k-mesh for the density and further k-points of its own for the field's response): 12 s on 4 vCPUs (Intel Xeon 6975P-C).", "pydefect, finite-size charge corrections, 6 runs: 2 to 3 s each on 4 vCPUs (AMD EPYC), summing to 13 s.", "Its runs, timed or not, include those on the perfect crystal, and any on an element, but not those behind its hull of competing phases."]}}